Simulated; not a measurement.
{"formula": "Hf3Zn", "space_group": "Pm-3m", "property": "optical response and colour of a metal", "method": {"name": "r²SCAN", "program": "dft", "known_error": "In our tests on 21 metals, its reflectance near 633 nm missed the measured one by 4 percentage points in the median, but by 19 to 28 in copper, TiN and AuAl₂, and in an earlier test by 38 in VN."}, "notes": ["The spectrum is that of independent particles, without local fields or spin–orbit coupling. The free electrons' damping isn't calculated, but taken as 0.1 eV. The transitions between bands are smeared by 0.1 eV, and their lifetimes, which would smooth peaks and dips, are left out.", "A reflectance is a flat surface's at normal incidence, and the colour is that of its mirror reflection in daylight. They and ε are means over polarisations. The film is free-standing and has that mean ε, and the sunlight is AM1.5G. The sphere is far smaller than the wavelength, and a value for a range is a mean over photon energy.", "The lowest plasmon is taken as the first energy at which ε₁ rises through zero with an ε₂ under 2, or under 5 if that zero is sharp. The strongest peak of energy loss can lie far higher. Over 8 eV ε₁ often grazes zero, so the plasmon can be many eV wide, and another zero could have counted. Its energy hasn't been tested against measurement."], "values": {"unscreened_plasma_energy_of_free_electrons_eV": 3.34, "lowest_plasmon_eV": 14.93, "interband_onset_eV": null, "reflectance_percent": {"450 nm": 55, "550 nm": 64, "633 nm": 64, "650 nm": 64}, "permittivity_at_633_nm": {"ε1": -8.2, "ε2": 26}, "interband_ε2": {"0.5 eV": 79, "0.75 eV": 43, "1 eV": 49, "1.25 eV": 43, "1.5 eV": 37, "2 eV": 24, "3 eV": 12, "5 eV": 7.8}, "plasmonic_quality_−ε1/ε2_at_633_nm": 0.32, "colour_CIELAB": {"L*": 83, "a*": -1, "b*": 7, "C*": 7}, "sunlight_absorbed_by_an_opaque_piece_percent": 37, "daylight_through_a_10_nm_film_percent": 21, "absorption_of_a_small_sphere_in_water_um2_per_um3": {"400 to 700 nm": 16, "700 to 1350 nm": 3.7}, "mean_interband_ε2_from_800_to_2500_nm": 46}, "structure": {"cell": {"a": 4.29}, "sites": [["Hf", "3c", 0, 0.5, 0.5], ["Zn", "1a", 0, 0, 0]], "relaxed_in": "r²SCAN", "starting_structure": "a calculated one from the Alexandria database"}, "ground_state": {"method": "r²SCAN", "program": "dft", "energy_above_hull_meV_per_atom": 88, "magnetic_order": "none"}, "notes_on_the_results": {"notes": ["The mean ε₁ first rises through zero at 0.77 eV, but with an ε₂ of 46 that is too damped to count as a plasmon. The lowest zero that is sharp, or has little loss, is the plasmon at 14.93 eV.", "The mean ε₂ of the transitions between bands is already over 1 at 0.3 eV, the lowest energy that is looked at, so no onset is given. A clear window, in which it stays under 1 just above the plasmon, is looked for only where the plasmon lies under 5 eV.", "Between 0.5 and 5 eV, a small sphere of it in water absorbs with its most prominent peak at 3.14 eV, where its cross-section for each volume is 34 μm² per μm³ and ε is −2.3 + 9.9i. By 5 eV that cross-section has risen further, to 65. The sphere's plasmon needs ε₁ near −3.5 and a small ε₂."]}, "run_times": {"this_property": ["r²SCAN single point with independent-particle optics (4 atoms, 686 k-points, 85 bands, k·p interpolation between the k-points): 33 s on 4 vCPUs (Intel Xeon)."]}}